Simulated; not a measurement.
{"formula": "As2S3", "space_group": "P-1", "property": "point defect", "of": {"defect": "Sn on As's site", "site": ["As", "2i", 0.0648, 0.1369, 0.3318]}, "method": {"name": "r²SCAN+rVV10 supercell at one k-point, searched from several starting structures in PBEsol, corrected for its size, and set against HSE06's band edges", "program": "VASP 6.6.1, with our DFT code for the band edges and the permittivity, and pydefect 0.10.1 for the correction", "known_error": "Twenty donors' levels were 0.15 eV from measured ones on average, but the seven deeper than 0.1 eV were 0.4 off and the worst 1.4, and localised holes were up to 0.8 eV too deep; formation energies were 0.5 eV off for Schottky and Frenkel pairs, nearly all in halides, and a like calculation of neutral oxygen vacancies was 0.8 eV off."}, "notes": ["The remaining notes are on the crystal's structure and ground state.", "A real form can lie above another if it is made at high pressure or temperature. DFT can also misrank two forms, as r²SCAN puts rutile above anatase, and hcp Co above bcc.", "The gap in r²SCAN+rVV10 is typically 20 to 30% too narrow, by our tests."], "caution": "Some of these results are doubtful; see the notes after them.", "structure": {"cell": {"a": 5.759, "b": 8.807, "c": 10.266, "alpha": 77.9, "beta": 76.19, "gamma": 89.85}, "sites": [["As", "2i", 0.0648, 0.1369, 0.3318], ["As", "2i", 0.1881, 0.8271, 0.1626], ["As", "2i", 0.3766, 0.6764, 0.8339], ["As", "2i", 0.3911, 0.3616, 0.6723], ["S", "2i", 0.0543, 0.2759, 0.6262], ["S", "2i", 0.0985, 0.0804, 0.1213], ["S", "2i", 0.2475, 0.4236, 0.881], ["S", "2i", 0.2427, 0.3802, 0.2523], ["S", "2i", 0.311, 0.7761, 0.6228], ["S", "2i", 0.4986, 0.1182, 0.7556]], "relaxed_in": "r²SCAN+rVV10", "starting_structure": "a measured one from the Crystallography Open Database"}, "values": {"host_band_gap_eV": 2.64, "stable_charges": [1, 0, -1], "transition_levels": [{"charges": "+1/0", "above_valence_band_eV": null, "below_conduction_band_eV": null}, {"charges": "0/-1", "above_valence_band_eV": 0.87, "below_conduction_band_eV": 1.76, "kind": "hole localised at the defect"}], "formation_energy_with_fermi_level_at_valence_band_top_eV": {"+1": 1.16, "0": 1.22, "-1": 2.09}, "formation_energy_with_fermi_level_in_mid_gap_eV": 0.77, "growth_for_these_energies": {"favours_the_defect": "most", "chemical_potentials_from_elements_at_0_K_eV": {"Sn": -1.2, "As": -0.14}, "in_equilibrium_with": ["solid As₄S₄ from the Materials Project", "solid SnS₂ from the Materials Project"]}, "unpaired_electrons": {"+1": 0, "0": 1, "-1": 0}}, "ground_state": {"method": "r²SCAN+rVV10", "program": "our DFT code", "energy_above_hull_meV_per_atom": 6, "magnetic_order": "none"}, "notes_on_the_results": {"notes": ["Charges from +1 to −1 were calculated, in a supercell of 60 atoms whose images lie 10.5 Å apart. There, at one mean-value k-point, away from Γ, VASP relaxed ten defect structures with PBEsol, and then, with r²SCAN+rVV10, the best at each charge that the defect held. A relaxation stops, often at its first step in the second functional, once it is predicted to gain under 4 meV more in the first or 8 meV in the second, and that gain is counted. One that runs out of steps may have up to 50 meV left. The size correction (after Kumagai and Oba) uses a static permittivity of 5.6 to 9.5 by axis. Of three sites it is on the one that is lowest at a charge of −1, by 0.06 and 0.14 eV in PBEsol. Its other charges were started only there, and on another site its levels may differ. Of the four sites that As has, only three were calculated.", "Aligned by the mean electrostatic potential, HSE06's valence-band top lies 0.31 eV below r²SCAN+rVV10's, and its conduction-band bottom 0.30 eV above r²SCAN+rVV10's, whose gap is 2.03 eV with the supercell's settings. Unless it is said below, a deep level stays put while those edges move, so its depth changes by that edge's shift.", "The level (+1/0) isn't settled, since if the localised hole comes out too deep, it comes out too near the valence band. The crossing (+1/−1) doesn't depend on that, and lies 0.47 eV above the valence-band top. At the level (0/−1) the hole is localised on a single Sn (one with 3 S neighbours). Its energy is taken from the orbital that it empties, in the distorted cell with that orbital filled, since r²SCAN would spread it out, and moves with the valence-band top from r²SCAN to HSE06. In our tests holes that spread this far over their neighbours came out 0.2 to 0.3 eV too deep in a cell of the usual size.", "At a charge of −1, it has 3 S at 2.59 Å, where As had 3 S at 2.28 Å, and lies 0.3 Å off the site. At a charge of +1, it has 5 S at 2.58 to 3.10 Å, where As had 3 S at 2.28 Å (of which 1 S is now 3.62 Å away), and lies 1.3 Å off the site, and one S atom has moved 1.4 Å off its site. At a charge of 0 the defect has the localised hole. 37% of its orbital is on one Sn, with 31% in all on three S nearby. The Sn's 3 bonds to S, of 2.59 Å, shorten by 0.10 Å. The Sn moves 0.23 Å relative to those neighbours.", "The following capture's numbers are only for information, and aren't settled, since the carrier is loosely trapped, and in GaN such a one's emission came out 0.8 eV too low. At a charge of 0 the defect can capture an electron from the conduction-band bottom, which frees 1.76 eV. The atoms then move, by 3.5 amu^½ Å in mass-weighted distance, and give 0.31 eV to phonons, so the emission peaks at 1.46 eV. Of that relaxation, 0.06 eV is the correction for the cell's size, mostly for the ions' polarisation beyond it. The motion and its forces are only those within the cell. By the forces that set off that motion, the phonons' mean energy is 29 meV, and so the Huang–Rhys factor is 10. That makes the band 0.22 eV wide at half its height in the cold, and 0.31 eV at 300 K. The two states' parabolas cross 1.7 eV up, which is the classical barrier to capture without light. Any error in HSE06's gap passes into these energies.", "At a charge of −1 at least one starting structure didn't settle, or rearranged the whole cell, and is left out.", "These numbers aren't settled, and are only for information. Counted from the valence-band top, the runs put the level (+1/0) at 0.06 eV.", "With the Fermi level less than 0.54 eV below the conduction-band bottom its energy is below zero, so it would form until it had pushed the Fermi level back.", "Only the nearest neighbours are listed, so longer bonds may be left out. HSE06 often makes so wide a gap too narrow, by a few tenths of an eV or, in the widest, by over 2 eV, so levels may lie further from one edge or both than is given, and one just inside the true gap may be missed. The edges' error also passes into the formation energies of charged states, and of those with a shallow or localised carrier.", "The remaining notes are on the crystal's structure and ground state.", "The crystal lies 6 meV per atom above another structure of this formula, a measured one (COD 9008211) in space group P2_1/c."]}, "run_times": {"this_property": ["Our DFT code, r²SCAN single point (20 atoms, 24 k-points): 14 s on 4 vCPUs (AMD EPYC).", "Our DFT code, r²SCAN single point (20 atoms, 84 k-points): 11 s on 16 vCPUs (AMD EPYC).", "Our DFT code, r²SCAN single point with band energies, 4 runs (20 atoms): from 8 s (24 k-points, bands at 30 k-points) to 17 s (24 k-points, bands at 85 k-points) on 16 vCPUs (AMD EPYC), summing to 44 s.", "Our DFT code, HSE06 single point with band energies (20 atoms, 24 k-points, bands at 3 k-points): 2.2 min on 32 vCPUs (AMD EPYC).", "Our DFT code, r²SCAN DFPT Γ-point phonons, permittivity and Born charges with their ground state (20 atoms, 36 k-points, further k-points of its own for the field's response): 1.7 min on 16 vCPUs (AMD EPYC).", "pydefect, finite-size charge corrections, 16 runs: 2 to 3 s each on 4 vCPUs (Intel Xeon), summing to 39 s.", "Its runs, timed or not, include those on the perfect crystal, and any on an element, but not those behind its hull of competing phases."]}}